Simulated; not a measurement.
{"formula": "ErCuSn", "space_group": "P6_3/mmc", "property": "plasma frequency and Fermi velocity", "method": {"name": "r²SCAN", "program": "Our DFT code and BoltzTraP2 26.3.1", "known_error": "In our tests on 28 metals, its plasma frequencies missed the measured ones by 13% in the median and were mostly too high, most of all in the magnets Fe and FeSn, at 1.7 and 2.6 times the measured."}, "notes": ["BoltzTraP2 interpolated the bands from 850 irreducible k-points. The sums over the Fermi surface are at 300 K, without spin–orbit coupling. The plasma frequency is Drude's, unscreened. All electrons are taken to have one mean free path λ, which isn't calculated. Correlations that make electrons heavier are left out.", "The remaining notes are on the crystal's structure and ground state.", "A real form can lie above another if it is made at high pressure or temperature. DFT can also misrank two forms, as r²SCAN puts rutile above anatase, and hcp Co above bcc.", "Er is calculated as trivalent, with its 4f electrons held in the core, so their moment and levels are left out. Its PAW file is pslibrary's, regenerated with an added f projector that was set by agreement with VASP.", "The ground state's values with spin–orbit coupling are our DFT code's without it, plus the changes that VASP finds in r²SCAN, since our DFT code can't add it with our PAW files that hold 4f electrons in the core."], "structure": {"cell": {"a": 4.456, "c": 7.363}, "sites": [["Er", "2a", 0, 0, 0], ["Cu", "2c", "1/3", "2/3", 0.25], ["Sn", "2d", "1/3", "2/3", 0.75]], "relaxed_in": "r²SCAN", "starting_structure": "a calculated one from the Materials Project"}, "values": {"plasma_frequency_eV": 3.34, "rms_fermi_velocity_1e5_m_per_s": 5.72, "resistivity_times_mean_free_path_1e-16_ohm_m2": 26.9, "lowest_plasma_frequency_eV": 2.35, "highest_plasma_frequency_eV": 3.74, "resistivity_times_mean_free_path_along_best_axis_1e-16_ohm_m2": 23.0, "resistivity_times_mean_free_path_along_worst_axis_1e-16_ohm_m2": 40.5}, "ground_state": {"method": "r²SCAN", "program": "our DFT code", "energy_above_hull_meV_per_atom": 80, "magnetic_order_without_4f_moments": "none"}, "notes_on_the_results": {"notes": ["The plasma frequency is 3.74 eV in the ab plane and 2.35 along c, with a root mean square of 3.34. On their own k-mesh, these sums have 0.28 states per eV and atom at the Fermi level.", "The resistivity times λ is 23.0 × 10⁻¹⁶ Ω m² in the ab plane and 40.5 along c, with a harmonic mean of 26.9.", "The remaining notes are on the crystal's structure and ground state.", "The crystal lies 80 meV per atom above another structure of this formula, one built by analogy with a form of ErAuSn, in space group F-43m."]}, "run_times": {"this_property": ["Our DFT code, r²SCAN single point with band energies, 2 runs (6 atoms, 486 k-points): 13 s (bands at 64 k-points) and 22 s (bands at 135 k-points) on 4 vCPUs (AMD EPYC).", "Our DFT code, r²SCAN single point with band energies, 5 runs (6 atoms, 486 k-points): from 7 s (bands at 336 k-points) to 15 s (bands at 850 k-points) on 16 vCPUs (AMD EPYC), summing to 57 s.", "BoltzTraP2, band interpolation and Boltzmann transport, 4 runs (6 atoms, 6 bands): from 7 s (64 irreducible k-points) to 12 s (850 irreducible k-points) on 4 vCPUs (AMD EPYC), summing to 34 s.", "Together these used 20 vCPU-minutes."]}}